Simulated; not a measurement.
{"case": "In in place of Ge or Si at the interface of Si₀.₅Ge₀.₅ on Si(110)", "method": "The results below are calculated by density functional theory, and not measured. Each follows the name of its functional. The learned potential PET-MAD relaxed 187 starting structures. From its lowest and displacements of the best, r²SCAN in our DFT code (PAW, 500 eV, Gaussian smearing of 0.1 eV) relaxed 25 to 0.02 eV/Å on a shifted 3×3 k-mesh, and gave the listed sites' values on 7×7. The cell keeps the clean superlattice's size. HSE06, also in our DFT code, ran on the whole cell at r²SCAN's structures. Its value is its difference from r²SCAN on 2×2, added to r²SCAN's. Taking that on 2×2 with another shift instead moves the energies and shifts that are given by up to 0.02 eV. Band edges are the bulk crystal's in the same functional, placed in the cell by the potential at its atoms. For the lower density, only each region's lowest site, and any undistorted rival of a distorted one, were relaxed again by r²SCAN in a wider cell, with spin where they had it and values on 3×4. The meshes leave a change of under about 0.03 eV between the densities unresolved. A site has spin only where a moment is given. Nothing has spin–orbit coupling.", "check_against_measurements": "Eight partition energies, of B, P and As between Si or Ge and SiGe and of Be and Zn at junctions on GaAs and InP, were compared with values worked out from measured concentrations, after scaling to the measured alloy where that differed. r²SCAN had the preferred side right in all eight and missed them by 0.05 eV (root mean square), and HSE06 by 0.07 eV, against 0.12 eV for guessing no preference. Arsenic was tested only against Ge, and the values on Si are means over two ordered alloys, of which that with 25% Ge gave P no preference. No measurement tested the segregation energies to the interface itself, the shifts, the offsets, any interstitial, any other dopant or host, or any other sort of junction.", "numerical_checks": "In 13 cases at such junctions, r²SCAN single points in VASP came within 0.02 eV of our DFT code's for one segregation energy each and any shift, and a finer k-mesh moved those by up to 0.02 eV. A longer search found no lower site for that energy. In eight more, with Li, Na, Cu, Br, Tl, Pb, Sc and Cd, r²SCAN in VASP came within 0.03 eV.", "limits": "This is one ordered interface at 0 K, with one dopant atom in each cell. It has no steps, dislocations, vacancies, clusters or second phases, which can dominate a real sample, and nothing tests whether so much of the dopant would dissolve.", "interface": "Calculated figures here are r²SCAN's, unless another method is named. The cell is a coherent (110) superlattice of 27 Å of Si and 28 Å of Si₀.₅Ge₀.₅, in the diamond structure, at r²SCAN's lattice constant of Si (a = 5.444 Å). The Si₀.₅Ge₀.₅ is compressed by 1.9% in the plane. The Si₀.₅Ge₀.₅ is an ordered stand-in for the random alloy, in which every atom has two Ge and two Si neighbours. The atoms and the period were relaxed in r²SCAN from the ideal lattice's sites. No intermixed or stepped interface was tried, and there are no dislocations.", "definitions": "The segregation energy is that of the cell with In on the lowest site found at the interface, less that with it on the lowest found in one side's interior, both in place of Ge or Si. It is negative where the dopant prefers the interface, which reaches from about 5.0 Å under the boundary to 3.9 Å over it. The boundary is the height at which Si, below, meets Si₀.₅Ge₀.₅. The energies in sites count from that lowest site at the interface. Every cell is neutral and has one dopant, so in an interior too the dopants form a sheet. Its carriers can pass to the other side, 1 to 2 nm away, so that reference isn't a bulk crystal's at a set Fermi level. The shift is the rise that the dopant gives to the bands of Si₀.₅Ge₀.₅ against those of Si, from the electrostatic potential at each side's deep atoms, followed along its slope to the boundary. Only one of the cell's two interfaces is doped. An offset is the edge of Si₀.₅Ge₀.₅ less that of Si. In was also tried as an interstitial, with DFT only where the potential put that near the lowest. Sites that replace different atoms are compared at the chemical potentials that the crystals Si and SiGe set.", "warnings": ["The alloy is one ordered arrangement. In r²SCAN two such alloys on Si departed from a steady trend with Ge by about 0.1 eV in the conduction offset and 0.06 eV in donors' energies, so smaller values needn't have a random alloy's sign."], "dopant_density_in_1e14_per_cm2": 1.19, "segregation_energy_eV": {"from the interior of Si": {"r2SCAN": -0.21, "HSE06": -0.28}, "from the interior of Si₀.₅Ge₀.₅": {"r2SCAN": 0.03, "HSE06": 0.02}}, "band_offset_shift_eV": {"r2SCAN": null, "HSE06": null}, "lowest_site_at_the_interface": {"relaxed_in": "r2SCAN", "place": "the second atomic layer of Si₀.₅Ge₀.₅", "sort": "in place of Si", "height_over_the_boundary_A": 2.9, "neighbours": "2 Si at 2.51 to 2.52 Å and 2 Ge at 2.54 to 2.56 Å", "replaces_atom": 121}, "partition_energy_eV": {"inside Si₀.₅Ge₀.₅ less inside Si": {"r2SCAN": -0.24, "HSE06": -0.3}}, "band_offsets_eV": {"r2SCAN": {"clean": {"valence": 0.4, "conduction": -0.02}}, "HSE06": {"clean": {"valence": 0.43, "conduction": -0.05}}}, "at_a_lower_density_in_r2SCAN": {"dopant_density_in_1e14_per_cm2": 0.6, "segregation_energy_eV": {"from the interior of Si": -0.2, "from the interior of Si₀.₅Ge₀.₅": 0.02}, "band_offset_shift_eV": null, "neighbours_at_the_interface": "2 Si at 2.50 to 2.51 Å and 2 Ge at 2.54 Å"}, "sites": [{"relaxed_in": "r2SCAN", "place": "the interior of Si", "sort": "in place of Si", "height_over_the_boundary_A": -14.4, "neighbours": "4 Si at 2.52 to 2.54 Å", "replaces_atom": 49, "counts_as_the_interface": false, "energy_eV": {"r2SCAN": 0.21, "HSE06": 0.28}}, {"relaxed_in": "r2SCAN", "place": "the fifth atomic layer of Si", "sort": "in place of Si", "height_over_the_boundary_A": -8.7, "neighbours": "4 Si at 2.52 to 2.54 Å", "replaces_atom": 73, "counts_as_the_interface": false, "energy_eV": {"r2SCAN": 0.21}}, {"relaxed_in": "r2SCAN", "place": "the third atomic layer of Si", "sort": "in place of Si", "height_over_the_boundary_A": -4.8, "neighbours": "4 Si at 2.53 to 2.54 Å", "replaces_atom": 89, "counts_as_the_interface": true, "energy_eV": {"r2SCAN": 0.18}, "band_offset_shift_eV": {"r2SCAN": null}}, {"relaxed_in": "r2SCAN", "place": "the first atomic layer of Si", "sort": "in place of Si", "height_over_the_boundary_A": -1.0, "neighbours": "3 Si at 2.52 to 2.53 Å and 1 Ge at 2.55 Å", "replaces_atom": 105, "counts_as_the_interface": true, "energy_eV": {"r2SCAN": 0.1}, "band_offset_shift_eV": {"r2SCAN": null}}, {"relaxed_in": "r2SCAN", "place": "the first atomic layer of Si₀.₅Ge₀.₅", "sort": "in place of Ge", "height_over_the_boundary_A": 0.9, "neighbours": "2 Si at 2.51 to 2.53 Å and 2 Ge at 2.55 to 2.56 Å", "replaces_atom": 117, "counts_as_the_interface": true, "energy_eV": {"r2SCAN": 0.04}, "band_offset_shift_eV": {"r2SCAN": null}}, {"relaxed_in": "r2SCAN", "place": "the first atomic layer of Si₀.₅Ge₀.₅", "sort": "in place of Si", "height_over_the_boundary_A": 1.0, "neighbours": "3 Si at 2.51 to 2.53 Å and 1 Ge at 2.57 Å", "replaces_atom": 113, "counts_as_the_interface": true, "energy_eV": {"r2SCAN": 0.06}, "band_offset_shift_eV": {"r2SCAN": null}}, {"relaxed_in": "r2SCAN", "place": "the second atomic layer of Si₀.₅Ge₀.₅", "sort": "in place of Si", "height_over_the_boundary_A": 2.9, "neighbours": "2 Si at 2.51 to 2.52 Å and 2 Ge at 2.54 to 2.56 Å", "replaces_atom": 121, "counts_as_the_interface": true, "energy_eV": {"r2SCAN": 0.0, "HSE06": 0.0}, "band_offset_shift_eV": {"r2SCAN": null, "HSE06": null}}, {"relaxed_in": "r2SCAN", "place": "the second atomic layer of Si₀.₅Ge₀.₅", "sort": "in place of Ge", "height_over_the_boundary_A": 3.0, "neighbours": "2 Si at 2.51 to 2.52 Å and 2 Ge at 2.54 to 2.56 Å", "replaces_atom": 125, "counts_as_the_interface": true, "energy_eV": {"r2SCAN": 0.03, "HSE06": 0.05}, "band_offset_shift_eV": {"r2SCAN": null, "HSE06": null}}, {"relaxed_in": "r2SCAN", "place": "the interior of Si₀.₅Ge₀.₅", "sort": "in place of Ge", "height_over_the_boundary_A": 12.8, "neighbours": "2 Si at 2.51 to 2.52 Å and 2 Ge at 2.54 to 2.55 Å", "replaces_atom": 163, "counts_as_the_interface": false, "energy_eV": {"r2SCAN": 0.0}}, {"relaxed_in": "r2SCAN", "place": "the interior of Si₀.₅Ge₀.₅", "sort": "in place of Si", "height_over_the_boundary_A": 12.9, "neighbours": "2 Si at 2.51 to 2.52 Å and 2 Ge at 2.54 to 2.56 Å", "replaces_atom": 161, "counts_as_the_interface": false, "energy_eV": {"r2SCAN": -0.03, "HSE06": -0.02}}], "change_in_an_electrons_potential_energy": {"about": "In r²SCAN, with the dopant on that lowest site: the median over the other atoms in slices of 4 Å, against the deep atoms of Si.", "height_over_the_boundary_A": [-25, -21, -17, -13, -10, -6, -2, 2, 6, 10, 14, 18, 22, 26], "eV": [-0.06, -0.04, -0.02, 0.0, 0.02, 0.04, 0.06, 0.06, 0.03, -0.04, -0.08, -0.09, -0.09, -0.07]}, "why_null": ["For r²SCAN's shift, HSE06's shift, the lower density's shift and a shift in sites: the doped cell has a partly filled band or bent bands, so that the shift depends on where it's read."], "structures": {"about": "Cartesian positions in Å, both relaxed in r²SCAN. The doped one has the lowest site at the interface, and began from PET-MAD's relaxed structure. Atoms count from 1.", "cell": [[9.4299, 0.0, 0.0], [3.1433, 8.8906, 0.0], [0.0, 0.0, 54.6687]], "boundary_z": 26.69, "clean": ["Si -0.005 0.027 0.717", "Si 6.281 4.472 0.716", "Si 7.075 6.684 0.699", "Si 0.789 2.239 0.699", "Si 7.074 -0.026 0.715", "Si 3.931 4.419 0.716", "Si 3.139 2.206 0.699", "Si 9.425 6.651 0.699", "Si 3.927 7.781 2.624", "Si 7.071 3.336 2.623", "Si 6.283 7.784 2.625", "Si 9.427 3.339 2.625", "Si 6.286 1.110 2.623", "Si 3.143 5.555 2.623", "Si 3.930 1.107 2.626", "Si 10.217 5.553 2.626", "Si 3.141 2.226 4.546", "Si 9.428 6.671 4.546", "Si 7.071 6.665 4.545", "Si 0.784 2.220 4.545", "Si 7.072 0.003 4.551", "Si 3.928 4.448 4.551", "Si -0.001 -0.003 4.551", "Si 6.285 4.442 4.551", "Si 3.927 1.112 6.471", "Si 10.214 5.557 6.471", "Si 6.286 7.778 6.470", "Si 9.429 3.333 6.471", "Si 3.928 7.778 6.476", "Si 7.072 3.333 6.476", "Si 6.284 1.112 6.475", "Si 3.141 5.557 6.475", "Si -0.002 0.000 8.399", "Si 6.285 4.446 8.399", "Si 7.071 6.668 8.397", "Si 0.784 2.223 8.398", "Si 7.070 -0.001 8.399", "Si 3.927 4.445 8.399", "Si 3.141 2.222 8.397", "Si 9.428 6.667 8.398", "Si 3.927 7.779 10.324", "Si 7.070 3.335 10.324", "Si 6.284 7.779 10.323", "Si 9.428 3.334 10.323", "Si 6.285 1.111 10.324", "Si 3.142 5.556 10.324", "Si 3.927 1.111 10.323", "Si 10.214 5.556 10.323", "Si 3.141 2.222 12.249", "Si 9.427 6.668 12.248", "Si 7.070 6.668 12.249", "Si 0.783 2.223 12.249", "Si 7.070 0.000 12.249", "Si 3.926 4.445 12.250", "Si -0.002 0.000 12.249", "Si 6.284 4.445 12.250", "Si 3.927 1.112 14.175", "Si 10.213 5.557 14.175", "Si 6.284 7.780 14.175", "Si 9.428 3.334 14.175", "Si 3.927 7.779 14.174", "Si 7.070 3.334 14.174", "Si 6.285 1.111 14.174", "Si 3.141 5.557 14.175", "Si -0.002 0.000 16.099", "Si 6.284 4.445 16.099", "Si 7.070 6.668 16.100", "Si 0.784 2.223 16.100", "Si 7.071 0.000 16.099", "Si 3.927 4.446 16.100", "Si 3.141 2.223 16.100", "Si 9.428 6.668 16.100", "Si 3.928 7.780 18.024", "Si 7.071 3.335 18.024", "Si 6.285 7.779 18.025", "Si 9.429 3.334 18.026", "Si 6.284 1.112 18.024", "Si 3.141 5.557 18.025", "Si 3.927 1.112 18.025", "Si 10.214 5.557 18.026", "Si 3.142 2.222 19.952", "Si 9.428 6.667 19.952", "Si 7.070 6.670 19.952", "Si 0.784 2.225 19.953", "Si 7.071 -0.001 19.948", "Si 3.928 4.444 19.948", "Si -0.002 0.002 19.948", "Si 6.285 4.447 19.947", "Si 3.931 1.111 21.878", "Si 10.218 5.557 21.878", "Si 6.282 7.781 21.878", "Si 9.425 3.336 21.878", "Si 3.924 7.781 21.872", "Si 7.068 3.335 21.872", "Si 6.287 1.111 21.872", "Si 3.145 5.556 21.871", "Si -0.001 0.000 23.800", "Si 6.286 4.444 23.800", "Si 7.075 6.664 23.797", "Si 0.789 2.219 23.797", "Si 7.069 0.002 23.800", "Si 3.926 4.448 23.799", "Si 3.139 2.228 23.797", "Si 9.426 6.672 23.798", "Si 3.951 7.768 25.707", "Si 7.095 3.322 25.707", "Si 6.302 7.777 25.722", "Si 9.446 3.332 25.723", "Si 6.261 1.124 25.707", "Si 3.118 5.570 25.707", "Si 3.910 1.114 25.724", "Si 10.197 5.559 25.725", "Si 3.135 2.179 27.680", "Si 9.421 6.624 27.680", "Si 7.078 6.714 27.679", "Si 0.792 2.268 27.680", "Ge 7.046 -0.019 27.652", "Ge 3.903 4.426 27.652", "Ge 0.027 0.020 27.653", "Ge 6.314 4.465 27.653", "Si 3.910 1.106 29.634", "Si 10.197 5.550 29.634", "Si 6.304 7.786 29.634", "Si 9.448 3.340 29.634", "Ge 3.934 7.807 29.676", "Ge 7.077 3.361 29.676", "Ge 6.281 1.085 29.675", "Ge 3.138 5.530 29.675", "Si -0.010 -0.020 31.660", "Si 6.276 4.426 31.659", "Ge 7.048 6.665 31.608", "Ge 0.762 2.220 31.610", "Si 7.082 0.020 31.659", "Si 3.939 4.466 31.659", "Ge 3.168 2.227 31.609", "Ge 9.454 6.671 31.609", "Si 3.911 7.775 33.597", "Si 7.055 3.330 33.596", "Ge 6.280 7.756 33.635", "Ge 9.424 3.311 33.637", "Si 6.305 1.117 33.596", "Si 3.161 5.562 33.596", "Ge 3.936 1.135 33.636", "Ge 10.222 5.581 33.636", "Si 3.133 2.206 35.616", "Si 9.420 6.652 35.617", "Si 7.083 6.686 35.616", "Si 0.796 2.240 35.617", "Ge 7.048 0.000 35.573", "Ge 3.906 4.445 35.572", "Ge 0.024 0.000 35.573", "Ge 6.311 4.446 35.573", "Si 3.911 1.108 37.553", "Si 10.198 5.553 37.553", "Si 6.305 7.785 37.554", "Si 9.449 3.340 37.554", "Ge 3.936 7.802 37.600", "Ge 7.080 3.358 37.599", "Ge 6.280 1.089 37.600", "Ge 3.137 5.533 37.599", "Si -0.010 -0.015 39.578", "Si 6.277 4.431 39.577", "Ge 7.048 6.670 39.532", "Ge 0.762 2.225 39.533", "Si 7.083 0.016 39.578", "Si 3.940 4.462 39.578", "Ge 3.167 2.223 39.532", "Ge 9.453 6.668 39.531", "Si 3.911 7.776 41.514", "Si 7.054 3.331 41.514", "Ge 6.280 7.758 41.561", "Ge 9.423 3.313 41.561", "Si 6.305 1.116 41.515", "Si 3.162 5.562 41.514", "Ge 3.937 1.135 41.560", "Ge 10.223 5.581 41.559", "Si 3.133 2.208 43.538", "Si 9.419 6.652 43.538", "Si 7.083 6.684 43.539", "Si 0.796 2.239 43.538", "Ge 7.048 0.001 43.494", "Ge 3.905 4.447 43.493", "Ge 0.024 0.000 43.492", "Ge 6.310 4.445 43.492", "Si 3.909 1.107 45.475", "Si 10.197 5.552 45.475", "Si 6.306 7.783 45.476", "Si 9.450 3.338 45.477", "Ge 3.938 7.803 45.519", "Ge 7.081 3.358 45.519", "Ge 6.278 1.091 45.519", "Ge 3.135 5.535 45.519", "Si -0.011 -0.015 47.496", "Si 6.276 4.430 47.496", "Ge 7.049 6.669 47.456", "Ge 0.761 2.224 47.457", "Si 7.082 0.015 47.495", "Si 3.939 4.460 47.495", "Ge 3.167 2.221 47.456", "Ge 9.455 6.666 47.455", "Si 3.907 7.776 49.432", "Si 7.051 3.331 49.432", "Ge 6.276 7.758 49.482", "Ge 9.419 3.314 49.483", "Si 6.309 1.114 49.433", "Si 3.166 5.559 49.433", "Ge 3.941 1.134 49.483", "Ge 10.228 5.580 49.483", "Si 3.131 2.207 51.458", "Si 9.417 6.652 51.458", "Si 7.083 6.683 51.457", "Si 0.797 2.238 51.458", "Ge 7.046 0.003 51.416", "Ge 3.902 4.449 51.417", "Ge 0.027 -0.004 51.415", "Ge 6.313 4.441 51.415", "Si 3.885 1.119 53.412", "Si 10.172 5.564 53.412", "Si 6.331 7.771 53.412", "Si 9.474 3.326 53.412", "Ge 3.956 7.799 53.439", "Ge 7.099 3.354 53.439", "Ge 6.260 1.093 53.438", "Ge 3.116 5.539 53.439"], "doped": ["Si -0.003 0.022 0.715", "Si 6.284 4.467 0.715", "Si 7.078 6.679 0.698", "Si 0.791 2.234 0.698", "Si 7.078 -0.032 0.715", "Si 3.934 4.414 0.715", "Si 3.141 2.202 0.698", "Si 9.427 6.647 0.698", "Si 3.929 7.775 2.619", "Si 7.072 3.330 2.619", "Si 6.284 7.779 2.621", "Si 9.427 3.334 2.621", "Si 6.287 1.105 2.619", "Si 3.144 5.551 2.619", "Si 3.932 1.101 2.621", "Si 10.219 5.547 2.621", "Si 3.142 2.221 4.537", "Si 9.428 6.667 4.537", "Si 7.072 6.659 4.537", "Si 0.785 2.214 4.537", "Si 7.072 -0.003 4.543", "Si 3.929 4.443 4.543", "Si -0.002 -0.007 4.543", "Si 6.285 4.438 4.543", "Si 3.926 1.106 6.458", "Si 10.213 5.551 6.459", "Si 6.284 7.774 6.459", "Si 9.428 3.329 6.459", "Si 3.928 7.773 6.464", "Si 7.071 3.328 6.464", "Si 6.283 1.107 6.464", "Si 3.140 5.553 6.464", "Si -0.004 -0.004 8.383", "Si 6.282 4.441 8.383", "Si 7.069 6.663 8.382", "Si 0.782 2.218 8.382", "Si 7.069 -0.006 8.384", "Si 3.926 4.439 8.384", "Si 3.139 2.217 8.381", "Si 9.426 6.663 8.382", "Si 3.924 7.774 10.305", "Si 7.067 3.328 10.305", "Si 6.281 7.775 10.304", "Si 9.424 3.330 10.304", "Si 6.281 1.106 10.304", "Si 3.138 5.552 10.304", "Si 3.924 1.105 10.302", "Si 10.211 5.551 10.304", "Si 3.136 2.218 12.223", "Si 9.423 6.663 12.226", "Si 7.066 6.662 12.226", "Si 0.779 2.217 12.225", "Si 7.066 -0.006 12.226", "Si 3.923 4.440 12.226", "Si -0.007 -0.005 12.226", "Si 6.279 4.441 12.226", "Si 3.921 1.105 14.143", "Si 10.208 5.551 14.148", "Si 6.278 7.774 14.148", "Si 9.421 3.330 14.147", "Si 3.921 7.774 14.147", "Si 7.064 3.328 14.147", "Si 6.278 1.106 14.147", "Si 3.134 5.552 14.147", "Si -0.010 -0.004 16.069", "Si 6.276 4.441 16.068", "Si 7.063 6.662 16.070", "Si 0.776 2.217 16.069", "Si 7.063 -0.006 16.070", "Si 3.919 4.440 16.068", "Si 3.133 2.218 16.062", "Si 9.420 6.663 16.071", "Si 3.919 7.774 17.990", "Si 7.061 3.328 17.990", "Si 6.275 7.774 17.992", "Si 9.418 3.330 17.991", "Si 6.275 1.107 17.991", "Si 3.131 5.553 17.990", "Si 3.918 1.105 17.981", "Si 10.204 5.552 17.994", "Si 3.130 2.218 19.897", "Si 9.416 6.665 19.917", "Si 7.058 6.662 19.918", "Si 0.772 2.218 19.914", "Si 7.062 -0.006 19.913", "Si 3.917 4.440 19.910", "Si -0.012 -0.004 19.911", "Si 6.273 4.440 19.910", "Si 3.919 1.104 21.810", "Si 10.204 5.550 21.838", "Si 6.271 7.774 21.841", "Si 9.412 3.332 21.836", "Si 3.914 7.776 21.835", "Si 7.054 3.328 21.834", "Si 6.276 1.104 21.836", "Si 3.129 5.553 21.832", "Si -0.011 0.007 23.755", "Si 6.260 4.441 23.754", "Si 7.067 6.655 23.761", "Si 0.778 2.222 23.753", "Si 7.058 -0.012 23.763", "Si 3.905 4.442 23.757", "Si 3.130 2.217 23.718", "Si 9.416 6.661 23.761", "Si 3.957 7.774 25.650", "Si 7.063 3.297 25.645", "Si 6.302 7.764 25.693", "Si 9.402 3.334 25.670", "Si 6.249 1.100 25.675", "Si 3.110 5.593 25.658", "Si 3.894 1.111 25.635", "Si 10.187 5.552 25.692", "Si 3.073 2.239 27.504", "Si 9.419 6.609 27.658", "Si 7.068 6.652 27.641", "Si 0.750 2.284 27.619", "Ge 7.072 -0.036 27.625", "Ge 3.887 4.456 27.600", "Ge 0.060 0.003 27.618", "Ge 6.306 4.404 27.614", "In 3.875 1.121 29.603", "Si 10.191 5.550 29.625", "Si 6.286 7.597 29.625", "Si 9.474 3.330 29.626", "Ge 3.929 7.784 29.667", "Ge 7.091 3.354 29.673", "Ge 6.437 1.042 29.686", "Ge 3.131 5.496 29.670", "Si 0.046 -0.035 31.684", "Si 6.280 4.375 31.690", "Ge 7.054 6.613 31.635", "Ge 0.758 2.232 31.639", "Si 7.139 0.005 31.686", "Si 3.937 4.501 31.703", "Ge 3.158 2.284 31.749", "Ge 9.467 6.662 31.615", "Si 3.944 7.791 33.641", "Si 7.048 3.309 33.640", "Ge 6.307 7.751 33.654", "Ge 9.411 3.313 33.666", "Si 6.319 1.096 33.623", "Si 3.177 5.595 33.634", "Ge 3.947 1.141 33.705", "Ge 10.235 5.576 33.649", "Si 3.147 2.201 35.680", "Si 9.436 6.640 35.638", "Si 7.101 6.683 35.638", "Si 0.809 2.250 35.644", "Ge 7.063 -0.013 35.599", "Ge 3.909 4.445 35.599", "Ge 0.038 0.015 35.607", "Ge 6.311 4.449 35.604", "Si 3.922 1.105 37.606", "Si 10.210 5.551 37.580", "Si 6.320 7.781 37.578", "Si 9.459 3.340 37.583", "Ge 3.952 7.802 37.624", "Ge 7.091 3.353 37.623", "Ge 6.291 1.085 37.622", "Ge 3.146 5.535 37.626", "Si 0.003 -0.019 39.602", "Si 6.288 4.425 39.601", "Ge 7.060 6.663 39.554", "Ge 0.773 2.220 39.557", "Si 7.096 0.015 39.600", "Si 3.951 4.461 39.602", "Ge 3.178 2.223 39.575", "Ge 9.464 6.669 39.555", "Si 3.922 7.773 41.537", "Si 7.064 3.327 41.537", "Ge 6.289 7.754 41.580", "Ge 9.431 3.310 41.580", "Si 6.317 1.113 41.537", "Si 3.173 5.560 41.537", "Ge 3.949 1.130 41.591", "Ge 10.235 5.576 41.578", "Si 3.142 2.203 43.563", "Si 9.429 6.648 43.555", "Si 7.093 6.681 43.556", "Si 0.806 2.237 43.557", "Ge 7.059 -0.005 43.511", "Ge 3.915 4.442 43.512", "Ge 0.034 -0.001 43.512", "Ge 6.319 4.443 43.512", "Si 3.918 1.103 45.496", "Si 10.204 5.549 45.491", "Si 6.315 7.780 45.492", "Si 9.458 3.335 45.492", "Ge 3.947 7.798 45.534", "Ge 7.090 3.352 45.534", "Ge 6.286 1.086 45.534", "Ge 3.142 5.532 45.534", "Si -0.004 -0.019 47.508", "Si 6.283 4.426 47.507", "Ge 7.056 6.664 47.469", "Ge 0.769 2.219 47.469", "Si 7.091 0.012 47.507", "Si 3.947 4.457 47.508", "Ge 3.174 2.219 47.472", "Ge 9.461 6.664 47.469", "Si 3.912 7.772 49.442", "Si 7.056 3.327 49.442", "Ge 6.280 7.754 49.491", "Ge 9.423 3.309 49.491", "Si 6.315 1.110 49.442", "Si 3.172 5.556 49.442", "Ge 3.947 1.128 49.493", "Ge 10.234 5.574 49.491", "Si 3.135 2.203 51.464", "Si 9.422 6.648 51.463", "Si 7.089 6.679 51.463", "Si 0.802 2.234 51.463", "Ge 7.051 -0.002 51.422", "Ge 3.907 4.444 51.422", "Ge 0.031 -0.007 51.422", "Ge 6.318 4.438 51.422", "Si 3.888 1.114 53.415", "Si 10.175 5.559 53.414", "Si 6.334 7.767 53.414", "Si 9.477 3.322 53.414", "Ge 3.960 7.793 53.441", "Ge 7.103 3.348 53.441", "Ge 6.262 1.089 53.441", "Ge 3.119 5.534 53.441"]}, "run_times": ["r²SCAN relaxation in our DFT code, 26 runs (224 atoms): 163 to 622 s each on 16 vCPUs (AMD EPYC).", "search of the dopant's sites with the learned potential PET-MAD (224 atoms): 430 s on 16 vCPUs (Intel Xeon).", "r²SCAN single point in our DFT code, 12 runs (2 to 224 atoms): 4 to 85 s each on 16 vCPUs (AMD EPYC).", "r²SCAN single point in our DFT code, 25 runs (224 to 448 atoms): 186 to 640 s each on 32 vCPUs (AMD EPYC).", "HSE06 single point in our DFT code, 10 runs (224 atoms): 133 to 218 s each on 32 vCPUs (AMD EPYC).", "HSE06 single point in our DFT code, 2 runs (2 to 8 atoms): 7 to 15 s each on 16 vCPUs (AMD EPYC).", "r²SCAN relaxation in our DFT code, 4 runs (448 atoms): 225 to 373 s each on 32 vCPUs (AMD EPYC).", "r²SCAN band edges of a bulk crystal in our DFT code, 4 runs (2 to 8 atoms): 4 to 18 s each on 16 vCPUs (AMD EPYC).", "HSE06 band edges of a bulk crystal in our DFT code, 2 runs (2 to 8 atoms): 6 to 24 s each on 16 vCPUs (AMD EPYC)."]}